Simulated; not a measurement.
{"formula": "K2TeCl4", "space_group": "I4/mmm", "property": "orbital make-up of the electronic states", "method": {"name": "r²SCAN+rVV10, with Löwdin's projections of the states", "program": "our DFT code", "known_error": "In our tests on 61 crystals, our DFT code and VASP agreed within 0.05 eV on a centre and 1 point on a share nine times in ten, but another choice of orbitals often changes a share by 10 to 60% of itself, and typically moves a centre by 0.1 eV, or by 0.3 for an early metal's d and 0.7 for a metal's p."}, "notes": ["Our DFT code projects the states on free atoms' orbitals, made orthogonal by Löwdin's method, and our own script averages over energy, so counts and shares are approximate.", "A shell's centre is the mean energy of the middle 80% of its filled states, over all its element's atoms, and its marks are the means around their 10% and 90% points. Its count includes its share of the bonds, so a formally empty shell has one too.", "Energies are from the valence-band top, and states are counted down to −17 eV. A shell may have gaps between its marks, so its centre is a mean and needn't be a level. Weight in a distant band can pull a mark far out, and the centre too.", "The shares of the highest filled and the lowest empty state are means over any states that are degenerate with them. Those within 0.3 eV can differ, since a flatter band nearby can outweigh that state.", "The rest of the states lies in shells that aren't named, such as most elements' outer s, or in no orbital, as between the atoms. Most metals' empty p shells aren't projected on, so their neighbours' counts and shares take in part of that weight.", "These states are calculated without spin–orbit coupling, which would split Te 5p.", "The remaining notes are on the crystal's structure and ground state.", "The gap of a halide in r²SCAN+rVV10 is typically 25 to 35% too narrow, by our tests."], "structure": {"cell": {"a": 7.247, "c": 7.954}, "sites": [["K", "4d", 0, 0.5, 0.25], ["Te", "2a", 0, 0, 0], ["Cl", "8h", 0.2542, 0.2542, 0]], "relaxed_in": "r²SCAN+rVV10", "starting_structure": "a calculated one from the Alexandria database"}, "values": {"filled_shells": {"K 3p": {"electrons_per_atom": 6.0, "centre_eV": -13.17, "lower_mark_eV": -13.2, "upper_mark_eV": -13.1}, "Te 5s": {"electrons_per_atom": 2.0, "centre_eV": -10.19, "lower_mark_eV": -13.8, "upper_mark_eV": -3.4}, "Te 5p": {"electrons_per_atom": 3.5, "centre_eV": null, "lower_mark_eV": null, "upper_mark_eV": -0.2}, "Cl 3p": {"electrons_per_atom": 5.5, "centre_eV": -3.08, "lower_mark_eV": -4.8, "upper_mark_eV": -2.0}}, "shares_within_0.3_eV_of_the_valence_band_top_percent": {"Te 5p": 75, "Cl 3p": 24, "the rest": 1}, "shares_within_0.3_eV_of_the_conduction_band_bottom_percent": {"Te 5p": 58, "Cl 3p": 30, "the rest": 11}, "shares_of_the_highest_filled_state_percent": {"Te 5p": 78, "Cl 3p": 21}, "shares_of_the_lowest_empty_state_percent": {"Te 5p": 57, "Cl 3p": 28, "the rest": 14}}, "ground_state": {"method": "r²SCAN+rVV10", "program": "our DFT code", "energy_above_hull_meV_per_atom": 50, "magnetic_order": "none"}, "notes_on_the_results": {"notes": ["Part of Te 5p lies far down, among the s bands, which pull its lower mark down to −8.4 eV, and can pull its centre too, which comes out at −2.76 eV, so neither is given as a value.", "The highest energy at which K 3p holds most of the states is −13.03 eV, and the next band begins 2.30 eV above that."]}, "run_times": {"this_property": ["Our DFT code, r²SCAN+rVV10 single point with density of states (7 atoms, 5×5×5 k-mesh, 11×11×11 k-mesh for the density of states): 12 s on 16 vCPUs (Intel Xeon)."]}}